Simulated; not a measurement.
{"film": "amorphous InGaZnO₄", "defect": "an oxygen vacancy", "method": "Plane-wave PAW DFT in VASP 6.6.1, with the potentials In_d, Ga_d_GW, Zn, O and H, at 450 eV, in a periodic amorphous cell of about 72 metal atoms, made self-consistent at the one k-point (¼, ¼, ¼). Each run begins with a rough one in PBEsol, which in a charged cell gives a BRMIX warning, as it starts from neutral atoms. Every run is a single point at a structure that r²SCAN relaxed in our DFT code, in a cell that a learned potential had quenched. A defect's structure is a minimum from a search about one site. It needn't be the lowest there, nor its charge the stable one. The cell has one defect for about 100 O, and a uniform background cancels any charge. Its O are matched to the perfect film's by the least movement, which also names any vacant site, and a distance from the defect is from the nearest of that site and its H. The O K edge is the absorption of X-rays by one O's 1s electron, in the dipole approximation, as the mean of three polarisations. The cell is made self-consistent, without spin, with a whole 1s electron or half of one taken from that O and from the cell, in the meta-GGA r²SCAN or LAK. With that density held, the empty levels are found at four special k-points. A line's energy is its level, plus the cost in total energy of the whole hole in the same functional, plus one constant for each method, which puts crystalline ZnO's highest peak at 537.6 eV, the median of seven published spectra, which span 1.1 eV. Lines are Gaussians, 1 eV wide at half height, and there are no vibrations or excitations of a second electron. Everything is for 528 to 548 eV. The edge is where the cross-section first reaches 0.25 Mb, the mean energy is weighted by it, and a peak is a maximum that stands out by 3% of the highest. An initial-state shift is the depth of r²SCAN's 1s level with no hole, less the mean in the perfect cell. For that, the levels of the half of the atoms that lie furthest from the defect are aligned with the perfect cell's. The O is the hydroxyl's, or at a vacancy the one within 4 Å whose level the vacancy changes most, up or down. It's compared with the O at the same site of the perfect film. A film's spectrum would be the mean over all its O. In, Ga and Zn count as bonded to O within 2.65, 2.35 and 2.5 Å, and to H within 2.45, 2.2 and 2.25, and H to O within 1.3.", "film's_making": "The film is modelled by 8 cubic, periodic and stoichiometric cells of 168 atoms, with no surface and no hydrogen of their own. A learned potential cooled each from a melt, at 10 K/ps from 1,900 to 700 K, at no pressure. r²SCAN relaxed the cells to zero pressure, though a cube keeps a shear stress of about 1 GPa, and aged them: it put a vacancy (neutral, and +2) or a proton at each O, or a hydride beside each metal atom, relaxed, undid that and relaxed again, and kept any form that was over 0.04 eV lower with no O–O or metal–metal bond. A wider search can still find lower ones. A sputtered or ALD film isn't made so, and its structure may differ.", "known_errors": "At three sites in r²SCAN with a whole hole, a 3×3×3 mesh in place of the four k-points changed the cross-section by 1% on average, and moved the edge and peaks by at most 0.1 eV, though a faint peak can come or go. No larger cell was tried, and no second code has repeated a spectrum.", "lab_check": "Six measured peaks of crystalline β-Ga₂O₃, In₂O₃ and Mg(OH)₂ were compared with our nearest ones. On the scale that we had fixed beforehand, from the highest peaks of ZnO and MgO, r²SCAN's with a whole hole were 1.0 eV off on average, or 30% of the peaks' spacing, which misses our bar of 15%. That matched different peaks of MgO, so after seeing the spectra we set the scale here on ZnO alone. On it the miss is 0.5 eV (15%) with a whole hole in either functional, which is no fresh test. Half a hole does as well on the oxides, but gives no separate first peak in the hydroxide. The heights weren't checked, and we found no measured spectrum of a film like these or of a defect.", "series": "O K edges: oxygen vacancies in amorphous InGaZnO₄", "cell": {"name": "cell 3, site 99", "atoms_with_no_defect": "In24 Ga24 Zn24 O96", "side_Å": 12.92, "film's_density_g/cm³": 5.84}, "charge": "0", "metals_about_the_vacant_site_in_the_perfect_film": "InZn2", "atoms_within_4_Å_of_the_defect_or_described_below,_by_their_numbers_in_this_cell,_xyz_in_Å": "the vacant site: 0.00 0.00 0.00; Zn 53: -0.95 -0.32 -1.56; In 2: 1.14 1.49 0.00; Zn 65: 0.12 -0.09 2.26; O 85: 0.76 -1.81 1.60; O 76: -0.69 2.60 0.74; O 159: 1.91 0.84 1.90; Ga 36: 0.63 -2.77 0.04; O 138: -1.60 1.52 -1.99; Ga 34: -2.16 2.06 -0.31; O 97: -1.71 0.55 2.62; O 75: -0.13 -1.33 -2.94; O 140: 1.98 -2.30 -1.13; O 82: -2.70 -1.23 -1.35; Zn 57: 2.21 -0.85 -2.47; O 111: -1.13 -3.22 -0.35; O 74: 3.05 1.60 -1.01; O 105: -3.50 0.99 0.32; O 153: 1.44 0.76 -3.32; Zn 54: -0.08 2.09 -3.14; In 10: 2.65 -1.39 2.30; Ga 38: -2.80 -2.55 -0.10; Zn 69: -1.15 2.45 2.70; Ga 29: -3.40 0.10 1.92; O 106: -3.16 -1.78 1.57", "about_this_form": ["In r²SCAN this form's highest filled level lies 0.3 to 0.7 eV under the conduction edge. "], "O": "atom 85", "is": "the most changed O within 4 Å", "neighbours_(and_how_many_O_each_metal_has)": "Ga at 1.83 Å (4 O), Zn at 1.95 Å (4 O), In at 2.06 Å (5 O)", "from_the_defect_Å": 2.53, "in_the_perfect_film": "Ga at 1.83 Å (4 O), Zn at 1.98 Å (5 O), In at 2.04 Å (5 O)", "moved_from_there_Å": 0.28, "initial-state_shift_in_r²SCAN_eV": 0.24, "of_which_the_change_from_the_perfect_film_eV": 0.28, "absorption_in_the_perfect_film": {"cross-section_in_Mb_at_every_0.5_eV_from_528_eV": {"r²SCAN, whole hole": "0.00 0.00 0.00 0.00 0.01 0.04 0.11 0.21 0.36 0.57 0.71 0.81 0.81 0.78 0.85 0.84 0.70 0.60 0.66 0.78 0.83 0.82 0.79 0.69 0.55 0.46 0.46 0.47 0.42 0.36 0.31 0.30 0.33 0.32 0.28 0.29 0.36 0.40 0.40 0.40 0.39", "r²SCAN, half a hole": "0.00 0.00 0.00 0.00 0.02 0.06 0.13 0.25 0.39 0.50 0.65 0.79 0.78 0.79 0.89 0.92 0.79 0.71 0.79 0.87 0.95 1.02 1.06 0.92 0.70 0.63 0.63 0.59 0.51 0.43 0.40 0.42 0.41 0.35 0.33 0.38 0.42 0.43 0.44 0.44 0.43", "LAK, whole hole": "0.00 0.00 0.00 0.00 0.01 0.04 0.12 0.21 0.38 0.58 0.71 0.80 0.81 0.80 0.82 0.78 0.67 0.59 0.66 0.76 0.81 0.81 0.77 0.65 0.50 0.42 0.43 0.44 0.40 0.35 0.30 0.29 0.32 0.31 0.27 0.29 0.37 0.40 0.40 0.39 0.38"}, "peaks_in_eV_(and_Mb)": {"r²SCAN, whole hole": "533.7 (0.83), 535.2 (0.86), 538.1 (0.83), 544.2 (0.33)", "r²SCAN, half a hole": "535.3 (0.93), 538.9 (1.06), 543.7 (0.43)", "LAK, whole hole": "535.0 (0.82), 538.2 (0.81), 541.3 (0.44), 544.2 (0.32), 546.5 (0.40)"}, "edge_eV": {"r²SCAN, whole hole": 531.66, "r²SCAN, half a hole": 531.51, "LAK, whole hole": 531.64}, "mean_energy_eV": {"r²SCAN, whole hole": 538.5, "r²SCAN, half a hole": 538.75, "LAK, whole hole": 538.45}}, "absorption_with_the_defect": {"cross-section_in_Mb_at_every_0.5_eV_from_528_eV": {"r²SCAN, whole hole": "0.00 0.00 0.00 0.00 0.00 0.02 0.11 0.26 0.44 0.62 0.70 0.73 0.70 0.68 0.72 0.79 0.75 0.73 0.74 0.81 0.92 0.90 0.79 0.66 0.52 0.42 0.41 0.42 0.41 0.36 0.30 0.29 0.33 0.32 0.30 0.31 0.33 0.35 0.34 0.32 0.32", "r²SCAN, half a hole": "0.00 0.00 0.00 0.00 0.01 0.06 0.15 0.30 0.48 0.59 0.69 0.74 0.71 0.70 0.77 0.81 0.81 0.80 0.81 0.91 1.02 1.13 1.13 0.95 0.69 0.57 0.56 0.54 0.48 0.40 0.37 0.41 0.41 0.37 0.36 0.37 0.38 0.38 0.36 0.34 0.36", "LAK, whole hole": "0.00 0.00 0.00 0.00 0.00 0.03 0.13 0.26 0.45 0.63 0.70 0.71 0.68 0.68 0.73 0.77 0.74 0.73 0.75 0.81 0.88 0.84 0.74 0.60 0.47 0.39 0.39 0.40 0.39 0.35 0.30 0.29 0.31 0.31 0.30 0.31 0.34 0.36 0.34 0.31 0.31"}, "peaks_in_eV_(and_Mb)": {"r²SCAN, whole hole": "533.5 (0.73), 535.6 (0.79), 538.1 (0.93), 546.6 (0.35)", "r²SCAN, half a hole": "533.4 (0.74), 538.7 (1.15), 543.7 (0.42)", "LAK, whole hole": "533.3 (0.71), 535.5 (0.77), 538.0 (0.88), 546.5 (0.36)"}, "edge_eV": {"r²SCAN, whole hole": 531.48, "r²SCAN, half a hole": 531.37, "LAK, whole hole": 531.45}, "mean_energy_eV": {"r²SCAN, whole hole": 538.38, "r²SCAN, half a hole": 538.59, "LAK, whole hole": 538.33}}, "change_from_the_perfect_film_eV": {"edge": {"r²SCAN, whole hole": -0.18, "r²SCAN, half a hole": -0.15, "LAK, whole hole": -0.19}, "mean energy": {"r²SCAN, whole hole": -0.12, "r²SCAN, half a hole": -0.16, "LAK, whole hole": -0.12}}, "run_times": ["r²SCAN ground state, with core levels and field gradients, in VASP, 2 runs (167 to 168 atoms): 440 to 465 s each on 16 vCPUs (AMD EPYC).", "r²SCAN single point with a core hole, and its absorption at that density, in VASP, 2 runs (167 to 168 atoms): 2,403 to 2,601 s each on 16 vCPUs (AMD EPYC).", "r²SCAN single point with half a core hole, and its absorption at that density, in VASP, 2 runs (167 to 168 atoms): 2,322 to 3,580 s each on 16 vCPUs (AMD EPYC).", "LAK single point with a core hole, and its absorption at that density, in VASP, 2 runs (167 to 168 atoms): 2,782 to 3,197 s each on 16 vCPUs (AMD EPYC).", "LAK ground state, with core levels and field gradients, in VASP, 2 runs (167 to 168 atoms): 636 to 1,095 s each on 16 vCPUs (AMD EPYC, Intel Xeon)."]}